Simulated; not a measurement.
{"formula": "LiRuCl6", "space_group": "C2/m", "property": "band gap", "method": {"name": "HSE06, without phonons or spin–orbit coupling", "program": "dft", "known_error": "In our one test on a magnet of a 4d or 5d metal HSE06's gap was about 2 eV wider than the measured one, and in 44 magnetic insulators of 3d metals it missed by 0.7 eV on average."}, "notes": ["Whether the gap is direct is judged in the zone of the magnetic cell, which is twice as large as the crystal's primitive cell and folds its bands.", "The remaining notes are on the crystal's structure and ground state.", "r²SCAN+rVV10 can choose the wrong magnetic order, or give one to a crystal that really has none."], "caution": "The crystal's structure or ground state is in some doubt; see the notes after the results.", "structure": {"cell": {"a": 6.11, "b": 10.431, "c": 6.034, "beta": 110.7}, "sites": [["Li", "2a", 0, 0, 0], ["Ru", "2d", 0, 0.5, 0.5], ["Cl", "4i", 0.2683, 0, 0.7252], ["Cl", "8j", 0.2333, 0.3432, 0.7415]], "relaxed_in": "r²SCAN+rVV10", "starting_structure": "a calculated one from the Alexandria database"}, "values": {"band_gap_eV": 1.55, "gap_type": "indirect", "least_direct_gap_eV": 1.59}, "ground_state": {"method": "r²SCAN+rVV10", "program": "dft", "energy_above_hull_meV_per_atom": 25, "band_gap_eV": 0.69, "magnetic_order": "antiferromagnetic"}, "notes_on_the_results": {"notes": ["The remaining notes are on the crystal's structure and ground state.", "In its magnetic order, a distortion strains the crystal by up to 0.2% and shifts atoms by up to 0.01 Å, which is averaged out in the structure that is given.", "The ground state leaves out spin–orbit coupling, which is strong on Ru, and can change or remove the moments, and with them the order and any gap."]}, "run_times": {"this_property": ["HSE06 single point with band energies (16 atoms, 18 k-points, bands at 6 k-points, spin-polarised): 30 s on 16 vCPUs (Intel Xeon)."]}}